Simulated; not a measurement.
{"formula": "Sr4Mg6F19", "space_group": "I23", "property": "Bader charges", "method": {"name": "r²SCAN, with Bader's analysis of the density", "program": "our DFT code", "known_error": "In our tests on over 100 crystals, our DFT code's and VASP's mean charges of an element differed by 0.01 e in the median, and by about 0.3 e at most, in perchlorates, where our DFT code's match a calculation with all the electrons."}, "notes": ["Sites are numbered by element in the order of the structure's list, and are given only where an element's atoms differ by 0.05 e or more.", "A Bader charge is not an oxidation state: in a salt it's usually smaller, and in an alloy it also counts how the atoms share the space.", "Our own script averages the atoms' charges, and gives any maximum of the density on a bond between two like atoms of a non-metal or metalloid to those atoms.", "Electrons between the atoms, as in an electride, count as an atom's unless the density has a maximum there."], "caution": "The crystal's structure or ground state is in some doubt; see the notes after the results.", "values": {"mean_charges_e": {"Sr": 1.72, "Mg": 1.78, "F": -0.92}, "charges_of_unlike_sites_e": {"F1": -0.98, "F2": -0.92, "F3": -0.92}, "mean_basin_volumes_Å3": {"Sr": 17.9, "Mg": 4.4, "F": 15.0}}, "structure": {"cell": {"a": 9.152}, "sites": [["Sr", "8c", 0.1637, 0.1637, 0.1637], ["Mg", "12e", 0.1627, 0.5, 0], ["F", "2a", 0, 0, 0], ["F", "12d", 0.3523, 0, 0], ["F", "24f", 0.0338, 0.2888, 0.6719]], "relaxed_in": "r²SCAN", "starting_structure": "a calculated one from the Alexandria database"}, "ground_state": {"method": "r²SCAN", "program": "our DFT code", "energy_above_hull_meV_per_atom": 93, "magnetic_order": "none"}, "notes_on_the_results": {"notes": ["The remaining notes are on the crystal's structure and ground state.", "The ground state's Fermi level lies about 1.1 eV above a gap of about 7.7 eV, with 1 electron between them for every 29 atoms.", "In our runs, under 1% of the halogen-rich crystals that began from a measured structure were metals without moments. So the real crystal may distort, split its valences or take moments, and have a gap, though HSE06 seldom opened one in such a metal's own structure."]}, "run_times": {"this_property": ["Our DFT code, r²SCAN single point with Bader charges (29 atoms, 256 k-points): 13 s on 16 vCPUs (AMD EPYC)."]}}